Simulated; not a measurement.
{"formula": "Ra5Se4S", "space_group": "Immm", "property": "electric field gradients and quadrupole couplings", "method": {"name": "r²SCAN+rVV10", "program": "dft", "known_error": "In our tests on 74 crystals, 83 quadrupole couplings of various elements lay typically 10% from the measured ones, and within 25% four times in five, though small ones can be far off."}, "notes": ["The gradients are for atoms at rest. Vzz is the tensor's principal value of largest size. A coupling is the size of eQVzz/h, for the isotope's tabulated quadrupole moment Q (Stone, IAEA, INDC(NDS)-0833, 2021). A site's number counts its element's sites in the structure's order.", "The values leave out spin–orbit coupling.", "The remaining notes are on the crystal's structure and ground state.", "Nearly all the compounds of Ra from which the hull is built are copies of like elements' compounds, so a missing competing phase is likelier than usual.", "The gap in r²SCAN+rVV10 is typically 20 to 30% too narrow, by our tests.", "With spin–orbit coupling a gap in r²SCAN+rVV10 is usually too narrow, so it needn't be nearer the real one than the gap without."], "caution": "Some of these results are doubtful; see the notes after them.", "structure": {"cell": {"a": 4.779, "b": 6.766, "c": 23.909}, "sites": [["Ra", "2a", 0, 0, 0], ["Ra", "4i", 0, 0, 0.2007], ["Ra", "4i", 0, 0, 0.4036], ["Se", "4j", 0.5, 0, 0.0997], ["Se", "4j", 0.5, 0, 0.3017], ["S", "2d", 0.5, 0, 0.5]], "relaxed_in": "r²SCAN+rVV10", "starting_structure": "a guess, made by putting other elements into another crystal's structure, with its cell estimated from like compounds, by learned potentials and a fit to DFT's volumes"}, "values": {"sites": {"Ra1": {"Vzz_1e21_V_per_m2": 4.35, "asymmetry": 0.05}, "Ra2": {"Vzz_1e21_V_per_m2": 1.47, "asymmetry": 0.81}, "Ra3": {"Vzz_1e21_V_per_m2": 1.14, "asymmetry": 0.61}, "Se1": {"Vzz_1e21_V_per_m2": 0.22, "asymmetry": 0.42}, "Se2": {"Vzz_1e21_V_per_m2": -0.39, "asymmetry": 0.57}, "S": {"Vzz_1e21_V_per_m2": 0.57, "asymmetry": 0.78, "Vzz_axis": "along b (towards a neighbouring Ra)", "isotope": "33S", "quadrupole_coupling_size_MHz": 0.963, "highest_NQR_line_MHz": 0.528}}}, "ground_state": {"method": "r²SCAN+rVV10", "program": "dft", "energy_above_hull_meV_per_atom": 4, "magnetic_order": "none"}, "notes_on_the_results": {"notes": ["By Löwdin's projections, S's p orbital along the axis of Vzz holds 1.61 electrons, and the two across it 1.62 each on average. These counts move charge from anions to cations, so they compare only between sites with like neighbours, and to about 0.03 electron. In our tests an imbalance of under 0.2 electron followed the gradient poorly.", "We haven't compared a gradient at Ra1, Ra2 and Ra3 with measurement, so the known error doesn't cover it.", "Where the asymmetry is near 1, Vzz's sign and axis say little."]}, "run_times": {"this_property": ["r²SCAN+rVV10 single point with electric field gradients (10 atoms, 96 k-points): 22 s on 4 vCPUs (AMD EPYC).", "r²SCAN+rVV10 single point (10 atoms, 96 k-points): 29 s on 4 vCPUs (AMD EPYC).", "Together these used 3.4 vCPU-minutes."]}}